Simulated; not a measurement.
{"formula": "RbMnSb", "space_group": "P4/nmm", "property": "relaxed structure and formation energy", "method": {"name": "r²SCAN+rVV10", "program": "dft", "known_error": "On compounds with a large volume per atom in our tests, it missed measured formation enthalpies by 0.06 eV per atom and volumes by 1.7% on average. Its competing phases and elements may have used one too. Put on one zero, their energies agreed within 0.13 meV per atom in nine of ten, but about one magnetic run in fifty ended in another state."}, "notes": ["A learned potential took the relaxation's first steps, and DFT finished it. No distortion of lower symmetry was looked for, except any that an order of spins or orbitals brings, so the crystal may be unstable against one.", "The values with spin–orbit coupling rest on a further run, with no atom moved and the spins started along c. All the others leave it out.", "The hull is built from a list of measured and predicted phases of these elements, in the same method. Most of those were relaxed by a learned potential and then loosely by DFT, which in a few left the potential's cell as it was.", "In our tests the cohesive energies of 22 transition metals missed by 0.4 eV per atom on average, and a compound carries its elements' errors in proportion.", "Our list of phases has no other structure of this formula, so none was compared.", "Its gap is called direct or indirect in the zone of the magnetic cell, which is twice as large as the crystal's primitive cell and folds its bands.", "Without a U, the gap in r²SCAN+rVV10 of a compound with moments on an open d shell can be several times too narrow.", "With spin–orbit coupling a gap in r²SCAN+rVV10 is usually too narrow, so it needn't be nearer the real one than the gap without.", "r²SCAN+rVV10 can choose the wrong magnetic order, or give one to a crystal that really has none."], "values": {"formation_energy_eV_per_atom": -0.523, "energy_above_hull_meV_per_atom": 0, "cohesive_energy_eV_per_atom": 2.89, "band_gap_eV": 1.28, "gap_is_direct": true, "least_direct_gap_eV": 1.28, "density_g_per_cm3": 4.68, "volume_Å3_per_atom": 31.02, "magnetic_order": "antiferromagnetic", "kind_of_order_is_decided_in_this_method": true, "net_moment_μB_per_formula_unit": 0.0, "formation_energy_with_spin_orbit_eV_per_atom": -0.522, "band_gap_with_spin_orbit_eV": 1.18, "dimensions_of_bonding": 3, "is_polar": false, "nearest_neighbours_Å": {"Mn–Sb": 2.8, "Rb–Sb": 3.62}, "neighbours": {"Rb": "5 Sb (4 at 3.62 and 1 at 3.94 Å), 4 Mn at 3.79 Å and 4 Rb at 4.15 Å [1 more Sb at 4.51 Å]", "Mn": "4 Sb at 2.80 Å, 4 Mn at 3.32 Å and 4 Rb at 3.79 Å", "Sb": "4 Mn at 2.80 Å and 5 Rb (4 at 3.62 and 1 at 3.94 Å) [1 more Rb at 4.51 Å]"}, "lowest_mixture_of_other_formulas": [{"formula": "Rb7Mn12Sb12", "space_group": "C2/m", "share_of_atoms": 0.713, "formation_energy_eV_per_atom": -0.43}, {"formula": "Rb3Sb", "space_group": "Fm-3m", "share_of_atoms": 0.23, "formation_energy_eV_per_atom": -0.517, "structure_is_from": "the Materials Project"}, {"formula": "Mn", "share_of_atoms": 0.058}], "energy_above_that_mixture_meV_per_atom": -98}, "measured": ["Measured at an unlisted temperature: a = 4.733 Å and c = 8.464 Å (Müller et al., Journal of Alloys and Compounds 176, 167, 1991; COD 1538916). The relaxed volume is 1.8% smaller. In the measured cell, the relaxed fractional coordinates put every atom within 0.03 Å of its measured place.", "The measured ordered moment of its Mn atoms is 4.22 μB, at 9.9 K, by neutron diffraction (quoted by Schucht et al., Zeitschrift für anorganische und allgemeine Chemie, 1999). The order that was measured isn't listed here, so this moment says nothing for or against the calculated order.", "An ordered moment that is measured by neutrons includes the orbital part, and in an antiferromagnet is lowered by zero-point fluctuations of the spins, while a calculated one is the spin within a sphere.", "Measured: volume 31.60 Å³/atom (diffraction)."], "structure": {"origin_choice": 2, "cell": {"a": 4.694, "c": 8.447}, "sites": [["Rb", "2c", 0.25, 0.25, 0.3524], ["Mn", "2a", 0.75, 0.25, 0], ["Sb", "2c", 0.25, 0.25, 0.8187]], "relaxed_in": "r²SCAN+rVV10", "before_relaxation": {"source": "a measured one from the Crystallography Open Database", "space_group": "P4/nmm", "origin_choice": 2, "cell": {"a": 4.733, "c": 8.464}, "sites": [["Rb", "2c", 0.25, 0.25, 0.354], ["Mn", "2a", 0.75, 0.25, 0], ["Sb", "2c", 0.25, 0.25, 0.822]]}}, "notes_on_the_results": {"notes": ["The formation energy is relative to bcc Rb, antiferromagnetic δ-Mn (lower in r²SCAN+rVV10 than its usual form) and rhombohedral Sb.", "The relaxed crystal is itself among the listed phases, one from the Materials Project, and the Materials Project or the COD lists a sample in its space group."]}, "run_times": {"relaxation_and_ground_state": ["r²SCAN+rVV10 single point, 5 runs (6 atoms, spin-polarised): from 9 s (75 k-points) to 24 s (486 k-points) on 4 vCPUs (AMD EPYC), summing to 82 s.", "r²SCAN+rVV10 single point, 7 runs (12 atoms, spin-polarised): from 7 s to 13 s (both of those: 128 k-points, light settings) on 16 vCPUs (AMD EPYC), summing to 68 s.", "r²SCAN+rVV10 relaxation, 2 runs (spin-polarised): 12 s (12 atoms, 32 k-points, 5 steps) and 13 s (6 atoms, 192 k-points, 6 steps) on 16 vCPUs (AMD EPYC).", "r²SCAN+rVV10 single point with band energies, 4 runs (12 atoms, 128 k-points, spin-polarised): from 11 s (bands at 6 k-points) to 28 s (bands at 64 k-points) on 16 vCPUs (AMD EPYC), summing to 66 s.", "r²SCAN+rVV10 single point with band energies (12 atoms, 18 k-points, bands at 12 k-points, spin-polarised): 17 s on 4 vCPUs (AMD EPYC).", "r²SCAN+rVV10+SOC single point with band energies, 2 runs (12 atoms, 18 k-points): 1.7 min (bands at 12 k-points) and 6.7 min (with a search for the band edges over many further k-points) on 16 vCPUs (AMD EPYC).", "Together these used 3.0 vCPU-hours."]}}